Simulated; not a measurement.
{"formula": "Ba2MgFe2B2P4O18", "space_group": "P1", "property": "refractive index and optical absorption", "method": {"name": "r²SCAN+U by independent particles, moved to HSE06's gap, without excitons, local fields, phonons or spin–orbit coupling", "program": "dft", "known_error": "We have no test on magnets, and in our tests on 54 other crystals with direct gaps over 1.2 eV, it missed the refractive index measured below the gap by 3% on average."}, "notes": ["In a magnet one shift for all transitions is crude, and those within an ion's own shell, which colour many such crystals, are missing.", "The onsets share the error of HSE06's gap. In our tests on 44 magnetic insulators of 3d metals, HSE06 missed the measured gap, mostly an edge of absorption, by 0.7 eV on average, and was usually too wide.", "The remaining notes are on the crystal's structure and ground state.", "In our tests on oxides, the gap in r²SCAN with a U missed measured ones by 0.5 eV on average, and was about as often too wide as too narrow.", "r²SCAN+U can choose the wrong magnetic order, or give one to a crystal that really has none."], "caution": "Some of these results are doubtful; see the notes after them.", "structure": {"cell": {"a": 5.333, "b": 8.173, "c": 9.071, "alpha": 85.84, "beta": 89.51, "gamma": 79.43}, "sites": [["Ba", "1a", 0, 0, 0], ["Ba", "1a", 0.4953, 0.2312, 0.4247], ["Mg", "1a", 0.0244, 0.6669, 0.2605], ["Fe", "1a", 0.0508, 0.9041, 0.5643], ["Fe", "1a", 0.4537, 0.3061, 0.885], ["B", "1a", 0.678, 0.607, 0.9504], ["B", "1a", 0.8013, 0.5993, 0.4994], ["P", "1a", 0.4903, 0.8086, 0.3026], ["P", "1a", 0.5293, 0.91, 0.7872], ["P", "1a", 0.9716, 0.3701, 0.1419], ["P", "1a", 0.9843, 0.2947, 0.6583], ["O", "1a", 0.077, 0.4231, 0.2851], ["O", "1a", 0.1828, 0.2753, 0.0523], ["O", "1a", 0.248, 0.3341, 0.6802], ["O", "1a", 0.2708, 0.867, 0.7546], ["O", "1a", 0.3143, 0.7595, 0.1884], ["O", "1a", 0.344, 0.9386, 0.3971], ["O", "1a", 0.4923, 0.0474, 0.8972], ["O", "1a", 0.5007, 0.5266, 0.919], ["O", "1a", 0.5835, 0.6393, 0.4057], ["O", "1a", 0.6788, 0.9507, 0.6515], ["O", "1a", 0.7113, 0.7613, 0.881], ["O", "1a", 0.7296, 0.858, 0.2326], ["O", "1a", 0.7573, 0.2733, 0.167], ["O", "1a", 0.7932, 0.4555, 0.5865], ["O", "1a", 0.8497, 0.2458, 0.7966], ["O", "1a", 0.8724, 0.5549, 0.0618], ["O", "1a", 0.9901, 0.6866, 0.4847], ["O", "1a", 0.9978, 0.1664, 0.5401]], "relaxed_in": "r²SCAN+U (U = 2.5 eV on Fe)", "starting_structure": "a calculated one from the Materials Project"}, "values": {"refractive_index_at_long_wavelengths": 1.65, "electronic_permittivity": 2.72, "refractive_index_at_589_nm": 1.66, "refractive_index_at_589_nm_by_polarisation": {"at 21° from c": 1.65, "at 45° from b": 1.65, "at 32° from a": 1.69}, "birefringence_at_long_wavelengths": 0.037, "birefringence_at_589_nm": 0.039, "abbe_number": 60, "onset_of_direct_absorption_at_1_per_μm_eV": 5.62, "onset_above_band_gap_eV": 1.98, "onset_of_direct_absorption_at_10_per_μm_eV": 6.48, "direct_absorption_at_589_nm_per_μm": 0, "efficiency_of_an_ideal_solar_cell_0.5_μm_thick_by_direct_absorption_percent": 0.0}, "ground_state": {"method": "r²SCAN+U", "program": "dft", "energy_above_hull_meV_per_atom": 85, "magnetic_order": "ferrimagnetic"}, "notes_on_the_results": {"notes": ["Every transition is moved up by 0.60 eV, which makes the least direct gap 3.86 eV, as in HSE06. The band gap in HSE06 is 3.64 eV, and without a phonon or the flip of a spin nothing is absorbed between the two.", "The transition across r²SCAN+U's least direct gap, at Γ, is weak: its Kane energy 2|p|²/m is 0.01 eV, as a mean over polarisations. No transition at that point up to 3.0 eV higher has a mean Kane energy of 1 eV.", "Direct absorption that is under 1 per μm, but can still matter in a thick piece, begins at the least direct gap of 3.86 eV.", "Some polarisation reaches 1 per μm at 4.07 eV, but from 4.41 to 5.49 eV none does, and only at 6.17 eV do they all. The first polarisation lies at 34° from a and the last at 50° from b, 61° apart. In between, the strongest absorption falls back to 0.06 per μm, at 4.50 eV.", "A weaker band lies below the main absorption, and the onset at 1 per μm may be either's.", "The remaining notes are on the crystal's structure and ground state.", "Another structure of this formula, one from the Materials Project in space group P1 too but with its atoms arranged differently, lies 75 meV per atom below the crystal."]}, "run_times": {"this_property": ["HSE06 single point with band energies (29 atoms, 20 k-points, bands at 6 k-points, spin-polarised): 80 s on 16 vCPUs (AMD EPYC).", "r²SCAN+U single point with independent-particle optics (29 atoms, 96 k-points, 48-point k-mesh for the optics, 203 bands, k·p interpolation between the k-points, spin-polarised): 4.5 min on 16 vCPUs (Intel Xeon).", "r²SCAN+U single point with independent-particle optics (29 atoms, 96 k-points, 1 k-point for the optics, 65 empty bands, spin-polarised): 7.6 min on 16 vCPUs (Intel Xeon).", "Together these used 3.6 vCPU-hours."]}}